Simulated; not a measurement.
{"formula": "CH4FMgNa3O7P2", "space_group": "P2_1/m", "property": "band gap", "method": {"name": "HSE06, without phonons or spin–orbit coupling, but for the values that name the coupling", "program": "dft"}, "values": {"band_gap_eV": 6.93, "gap_type": "direct", "valence_top_at": "Γ", "conduction_bottom_at": "Γ", "least_direct_gap_eV": 6.93, "band_gap_with_spin_orbit_eV": 6.93}, "structure": {"cell": {"a": 7.908, "b": 7.092, "c": 8.043, "beta": 118.43}, "sites": [["Na", "2e", 0.3861, 0.25, 0.2584], ["Na", "4f", 0.2017, 0.012, 0.48], ["Mg", "2a", 0, 0, 0], ["H", "4f", 0.1179, 0.1415, 0.7262], ["H", "4f", 0.4789, 0.1264, 0.9246], ["C", "2e", 0.5674, 0.25, 0.9382], ["P", "2e", 0.6224, 0.25, 0.7438], ["P", "2e", 0.774, 0.25, 0.1728], ["O", "2e", 0.0965, 0.25, 0.6419], ["O", "2e", 0.4344, 0.25, 0.5595], ["O", "2e", 0.6935, 0.25, 0.3114], ["O", "4f", 0.1055, 0.5735, 0.8091], ["O", "4f", 0.2602, 0.5702, 0.2328], ["F", "2e", 0.1025, 0.25, 0.013]], "relaxed_in": "r²SCAN+rVV10", "starting_structure": "a measured one from the Crystallography Open Database"}, "ground_state": {"method": "r²SCAN+rVV10", "program": "dft", "energy_above_hull_meV_per_atom": 49, "band_gap_eV": 5.69, "magnetic_order": "none"}, "notes_on_the_results": {"notes": ["Spin–orbit coupling doesn't change the gap in r²SCAN on this structure, and so is taken not to change HSE06's."], "on_the_method": {"known_error": "In our tests on 19 crystals other than halides to which it gave over 6 eV, HSE06 missed the measured gap, mostly an edge of absorption, by 0.65 eV on average, and was usually too narrow."}}, "run_times": {"this_property": ["HSE06 single point with band energies (38 atoms, 20 k-points, bands at 6 k-points): 39 s on 16 vCPUs (AMD EPYC).", "r²SCAN single point, 2 runs (38 atoms): 8 s (36 k-points) and 12 s (96 k-points) on 16 vCPUs (AMD EPYC).", "r²SCAN single point with band energies, 2 runs (38 atoms, 36 k-points): 6 s (bands at 5 k-points) and 17 s (bands at 73 k-points) on 16 vCPUs (AMD EPYC).", "r²SCAN+SOC single point with band energies (38 atoms, 36 k-points, with a search for the band edges over many further k-points): 27 s on 16 vCPUs (AMD EPYC).", "Together these used 29 vCPU-minutes.", "Of these, the runs added for a study of the band edges with spin–orbit coupling (methods run: r²SCAN, r²SCAN+SOC) used 19 vCPU-minutes.", "A calculation may also rest on runs that weren't added for it."]}}